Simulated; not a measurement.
{"formula": "LaCoGe3", "space_group": "Cmmm", "property": "relaxed structure and formation energy", "method": {"name": "r²SCAN", "program": "dft", "known_error": "On magnetic metals in our tests, it missed measured formation enthalpies by 0.08 eV per atom and volumes by 2% on average. Its competing phases and elements may have used any of our builds. Put on one zero, their energies agreed within 0.13 meV per atom in nine of ten, but about one magnetic run in fifty ended in another state."}, "notes": ["A learned potential took the relaxation's first steps, and DFT finished it. No distortion of lower symmetry was looked for, except any that an order of spins or orbitals brings, so the crystal may be unstable against one.", "The hull is built from a list of measured and predicted phases of these elements, in the same method. Most of those were relaxed by a learned potential and then loosely by DFT, which in a few left the potential's cell as it was.", "In our tests the cohesive energies of 22 transition metals missed by 0.4 eV per atom on average, and a compound carries its elements' errors in proportion.", "The states at the Fermi level are averaged over about 0.1 eV.", "A label such as Ge1 counts that element's sites, in the structure's order.", "The formation energy is relative to double hcp La, ferromagnetic fcc Co (lower in r²SCAN than its usual form) and diamond Ge.", "r²SCAN puts the magnetic metals Cr, Fe and Co too low in energy beside many of their compounds, so one that has been made can seem unstable, most of all where that element is among its competing phases. In our tests, the formation energies of CoSb, Co₂P, Zr₂Co, HfCo₂, FeGe, FeSi and Cr₃Si lay about 0.1 to 0.2 eV per atom above measured ones, but those of Pt's alloys with Cr or Fe (CrPt₃, FePt, FePt₃ and Fe₃Pt) lay about as far below.", "r²SCAN can give a metal moments that are too large, or that the real one lacks, and can choose the wrong order."], "caution": "Some of these results are doubtful; see the notes after them.", "values": {"formation_energy_eV_per_atom": -0.502, "energy_above_hull_meV_per_atom": 67, "cohesive_energy_eV_per_atom": 4.56, "band_gap_eV": 0.0, "states_at_fermi_level_per_eV_per_atom": 0.47, "unenhanced_sommerfeld_coefficient_mJ_per_K2_per_mol_of_atoms": 1.11, "density_g_per_cm3": 7.11, "volume_Å3_per_atom": 19.43, "magnetic_order": "ferromagnetic", "kind_of_order_is_decided_in_this_method": false, "net_moment_μB_per_formula_unit": 0.62, "dimensions_of_bonding": 3, "is_polar": false, "nearest_neighbours_Å": {"Co–Ge": 2.35, "La–Ge": 3.15}, "neighbours": {"La": "10 Ge at 3.15 to 3.33 Å and 4 Co at 3.28 Å", "Co": "5 Ge (3 at 2.35 and 2 at 2.38 Å) and 4 La at 3.28 Å", "Ge1": "2 Co at 2.38 Å, 1 Ge at 2.47 Å and 2 La at 3.21 Å [4 more Ge at 2.99 Å]", "Ge2": "2 Co at 2.35 Å, 1 Ge at 2.48 Å and 2 La at 3.22 Å [4 more Ge at 2.99 Å]", "Ge3": "1 Co at 2.35 Å, 2 Ge at 2.62 Å and 6 La (4 at 3.15 and 2 at 3.33 Å)"}, "lowest_mixture_of_other_formulas": [{"formula": "LaCoGe2", "space_group": "Cmcm", "share_of_atoms": 0.8, "formation_energy_eV_per_atom": -0.655, "structure_is_from": "the Materials Project"}, {"formula": "Ge", "share_of_atoms": 0.2}], "energy_above_that_mixture_meV_per_atom": 22}, "measured": ["Measured on LaCoGe3 (I4mm): Sommerfeld coefficient 0.88 mJ/(K²·mol of atoms).", "Measured on LaCoGe3 (I4mm): Sommerfeld coefficient 0.88 mJ/(K² mol of atoms).", "Measured on LaCoGe3 (I4mm): band gap 0 eV (a metal, no gap).", "Measured on LaCoGe3 (I4mm): volume 18.67 Å³/atom (diffraction)."], "structure": {"cell": {"a": 4.2, "b": 21.775, "c": 4.249}, "sites": [["La", "4i", 0, 0.168, 0], ["Co", "4j", 0, 0.3942, 0.5], ["Ge", "4i", 0, 0.4432, 0], ["Ge", "4j", 0, 0.057, 0.5], ["Ge", "4j", 0, 0.286, 0.5]], "relaxed_in": "r²SCAN", "before_relaxation": {"source": "a guess, made by putting other elements into a structure that a learned potential had relaxed, and scaling its cell", "space_group": "Cmmm", "cell": {"a": 4.216, "b": 22.432, "c": 4.175}, "sites": [["La", "4i", 0, 0.1679, 0], ["Co", "4j", 0, 0.3881, 0.5], ["Ge", "4i", 0, 0.4422, 0], ["Ge", "4j", 0, 0.0582, 0.5], ["Ge", "4j", 0, 0.2839, 0.5]]}}, "notes_on_the_results": {"notes": ["The crystal lies 67 meV per atom above another structure of this formula, a measured one (COD 1527923) in space group I4mm. That structure has a formation energy of −0.569 eV per atom and 18.6 Å³ per atom, and is listed with 5 atoms in its primitive cell. On its own mesh of k-points, that structure's gap is zero in r²SCAN.", "The magnetic order is undecided, since the lowest states are too close to rank with confidence."]}, "run_times": {"relaxation_and_ground_state": ["The learned potential PET-OMat, first guess at the structure, which DFT may not use (10 atoms): 10 s on 4 vCPUs (Intel Xeon).", "r²SCAN single point, 4 runs (10 atoms): from 14 s (243 k-points, light settings) to 63 s (243 k-points, spin-polarised, light settings) on 4 vCPUs, summing to 2.8 min.", "r²SCAN single point, 16 runs (spin-polarised): from 5 s (10 atoms, 270 k-points, light settings) to 62 s (40 atoms, 72 k-points, light settings) on 16 vCPUs (AMD EPYC), summing to 5.6 min.", "r²SCAN relaxation, 2 runs (spin-polarised, 5 steps): 21 s (10 atoms, 243 k-points) and 32 s (20 atoms, 100 k-points) on 16 vCPUs (AMD EPYC).", "r²SCAN single point (10 atoms, 243 k-points, spin-polarised, light settings): 14 min on 4 vCPUs (Intel Xeon).", "r²SCAN single point with band energies (10 atoms, 480 k-points, bands at 254 k-points, spin-polarised): 23 s on 16 vCPUs (AMD EPYC).", "Together these used 2.9 vCPU-hours."]}}